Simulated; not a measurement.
{"formula": "Ti3Ga2Al3", "space_group": "Pmmm", "property": "electric field gradients and quadrupole couplings", "method": {"name": "r²SCAN", "program": "dft", "known_error": "In our tests on 74 crystals, 83 quadrupole couplings of various elements lay typically 10% from the measured ones, and within 25% four times in five, though small ones can be far off."}, "notes": ["The gradients are for atoms at rest. Vzz is the tensor's principal value of largest size. A coupling is the size of eQVzz/h, for the isotope's tabulated quadrupole moment Q (Stone, IAEA, INDC(NDS)-0833, 2021). A site's number counts its element's sites in the structure's order."], "caution": "Some of these results are doubtful; see the notes after them.", "values": {"sites": {"Ti1": {"Vzz_1e21_V_per_m2": 3.26, "asymmetry": 0.32, "isotope": "49Ti", "quadrupole_coupling_size_MHz": 19.5, "highest_NQR_line_MHz": 4.13}, "Ti2": {"Vzz_1e21_V_per_m2": 2.06, "asymmetry": 0.94, "isotope": "49Ti", "quadrupole_coupling_size_MHz": 12.3, "highest_NQR_line_MHz": 2.38}, "Ga": {"Vzz_1e21_V_per_m2": -5.53, "asymmetry": 0.67, "isotope": "69Ga", "quadrupole_coupling_size_MHz": 22.8, "highest_NQR_line_MHz": 12.2}, "Al1": {"Vzz_1e21_V_per_m2": -2.75, "asymmetry": 0.87, "Vzz_axis": "along a", "isotope": "27Al", "quadrupole_coupling_size_MHz": 9.75, "highest_NQR_line_MHz": 2.63}, "Al2": {"Vzz_1e21_V_per_m2": -2.8, "asymmetry": 0.32, "Vzz_axis": "along b", "isotope": "27Al", "quadrupole_coupling_size_MHz": 9.93, "highest_NQR_line_MHz": 2.92}, "Al3": {"Vzz_1e21_V_per_m2": 2.9, "asymmetry": 0.59, "Vzz_axis": "along a", "isotope": "27Al", "quadrupole_coupling_size_MHz": 10.3, "highest_NQR_line_MHz": 2.91}}}, "structure": {"cell": {"a": 3.878, "b": 4.006, "c": 8.016}, "sites": [["Ti", "1a", 0, 0, 0], ["Ti", "2s", 0.5, 0, 0.2652], ["Ga", "2r", 0, 0.5, 0.2399], ["Al", "1c", 0, 0, 0.5], ["Al", "1f", 0.5, 0.5, 0], ["Al", "1h", 0.5, 0.5, 0.5]], "relaxed_in": "r²SCAN", "starting_structure": "a calculated one from the Alexandria database"}, "ground_state": {"method": "r²SCAN", "program": "dft", "energy_above_hull_meV_per_atom": 20, "magnetic_order": "none"}, "notes_on_the_results": {"notes": ["By Löwdin's projections, Al1's p orbital along the axis of Vzz holds 0.82 electrons, and the two across it 0.67 each on average; Al2's p orbital along the axis of Vzz holds 0.97 electrons, and the two across it 0.71 each on average; Al3's p orbital along the axis of Vzz holds 0.62 electrons, and the two across it 0.81 each on average. These counts move charge from anions to cations, so they compare only between sites with like neighbours, and to about 0.03 electron. In our tests such counts followed large changes of a gradient, but not always those of about 10%.", "At Ti1, Ti2 and Ga, a coarser mesh of k-points may change the gradient by up to a quarter, or by 0.04 × 10²¹ V/m² where it is small.", "Where the asymmetry is near 1, Vzz's sign and axis say little."]}, "run_times": {"this_property": ["r²SCAN single point with electric field gradients, 2 runs (8 atoms): 9 s (1,408 k-points) and 18 s (3,150 k-points) on 16 vCPUs (AMD EPYC).", "r²SCAN single point (8 atoms, 700 k-points): 26 s on 4 vCPUs (AMD EPYC).", "Together these used 8.9 vCPU-minutes."]}}